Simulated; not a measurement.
{"formula": "Cs4Ge(P2Se6)2", "space_group": "Pca2_1", "property": "relaxed structure and ground state", "method": {"name": "LAK", "program": "VASP 6.6.1", "in_general": "The crystal is relaxed with density functional theory in VASP, a plane-wave PAW code, using LAK, a meta-GGA functional, with spin. DFT starts from a learned potential's guess (PET-MAD or PET-OMat) where that lies near the starting structure, and from the starting structure too where the guess goes far. A few collinear magnetic orders are tried wherever a moment survives, and the relaxation keeps the starting symmetry unless such an order lowers it. All this is at 0 K, for perfectly ordered crystals, without zero-point energy, spin–orbit coupling, a Hubbard U or long-range dispersion forces. VASP gives the energies, forces and stresses, and our own optimiser moves the atoms and the cell, with the stress corrected for the finite cutoff."}, "values": {"volume_Å3_per_atom": 34.1, "density_g_per_cm3": 3.89, "formation_energy_eV_per_atom": -0.673, "band_gap_eV": 1.73, "least_direct_gap_eV": 1.73, "magnetic_order": "none"}, "structure": {"cell": {"a": 14.742, "b": 7.735, "c": 25.121}, "sites": [["Cs", "4a", 0.0351, 0.2223, 0], ["Cs", "4a", 0.1243, 0.2854, 0.3943], ["Cs", "4a", 0.1721, 0.6826, 0.1257], ["Cs", "4a", 0.1771, 0.7054, 0.7668], ["Ge", "4a", 0.077, 0.1626, 0.6913], ["P", "4a", 0.0477, 0.7376, 0.3028], ["P", "4a", 0.095, 0.2142, 0.8366], ["P", "4a", 0.1069, 0.338, 0.5584], ["P", "4a", 0.2054, 0.1167, 0.5763], ["Se", "4a", 0.0134, 0.749, 0.0181], ["Se", "4a", 0.0548, 0.9463, 0.2367], ["Se", "4a", 0.0604, 0.489, 0.2641], ["Se", "4a", 0.0698, 0.4332, 0.6433], ["Se", "4a", 0.1092, 0.9412, 0.6274], ["Se", "4a", 0.099, 0.9698, 0.8765], ["Se", "4a", 0.1314, 0.4395, 0.882], ["Se", "4a", 0.1426, 0.799, 0.3642], ["Se", "4a", 0.1847, 0.1994, 0.1268], ["Se", "4a", 0.1817, 0.5417, 0.5209], ["Se", "4a", 0.1874, 0.2104, 0.7605], ["Se", "4a", 0.2361, 0.9918, 0.503]], "relaxed_in": "LAK", "starting_structure": "a measured one from the Crystallography Open Database", "before_relaxation": {"space_group": "Pca2_1", "cell": {"a": 14.327, "b": 7.62, "c": 24.63}, "sites": [["Cs", "4a", 0.0363, 0.2344, 0], ["Cs", "4a", 0.1244, 0.2697, 0.3919], ["Cs", "4a", 0.1746, 0.6824, 0.1248], ["Cs", "4a", 0.1786, 0.7171, 0.7658], ["Ge", "4a", 0.0769, 0.171, 0.6918], ["P", "4a", 0.0463, 0.7279, 0.3031], ["P", "4a", 0.0986, 0.227, 0.8364], ["P", "4a", 0.107, 0.3333, 0.557], ["P", "4a", 0.2048, 0.1121, 0.5775], ["Se", "4a", 0.016, 0.7567, 0.0166], ["Se", "4a", 0.0549, 0.942, 0.2383], ["Se", "4a", 0.0585, 0.4813, 0.2611], ["Se", "4a", 0.0685, 0.4373, 0.6419], ["Se", "4a", 0.1035, 0.9426, 0.6289], ["Se", "4a", 0.1048, 0.9812, 0.8769], ["Se", "4a", 0.1333, 0.4567, 0.8819], ["Se", "4a", 0.1405, 0.7816, 0.3674], ["Se", "4a", 0.1859, 0.1972, 0.1306], ["Se", "4a", 0.1874, 0.5293, 0.5173], ["Se", "4a", 0.1914, 0.2223, 0.7592], ["Se", "4a", 0.2369, 0.982, 0.5041]]}}, "measured": ["The calculation began from the structure of COD 4119043 (Morris et al., Journal of the American Chemical Society, 2012, doi:10.1021/ja309386e)."], "notes_on_the_results": {"notes": ["Relaxed Cs₄Ge(P₂Se₆)₂: space group Pca2_1, 84 atoms in the primitive cell, 34.10 Å³ per atom, 3.89 g/cm³", "Neighbours: Cs1 and Cs2 have 10 Se at 3.69 to 4.40 Å [2 more Se at 4.74 to 4.88 Å]. Cs3 has 10 Se at 3.57 to 4.29 Å, 1 Cs at 4.19 Å and 1 Ge at 4.20 Å [1 more Se at 5.07 Å]. Cs4 has 11 Se at 3.61 to 4.44 Å, 1 Cs at 4.19 Å and 1 Ge at 4.28 Å. Ge has 4 Se (1 at 2.39, 2 at 2.41 and 1 at 2.42 Å) [GeSe₄ tetrahedron, angles 103 to 120°]. P1, P2, P3 and P4 have 3 Se at 2.13 to 2.35 Å and 1 P at 2.29 to 2.30 Å. Se1, Se3, Se8 and Se12 have 1 P at 2.13 to 2.16 Å and 4 Cs at 3.61 to 4.33 Å. Se2 has 1 P at 2.32 Å, 1 Ge at 2.41 Å (P–Se–Ge 93°) and 3 Cs (1 at 3.86, 1 at 4.42 and 1 at 4.44 Å). Se4 and Se5 have 1 P at 2.32 to 2.35 Å, 1 Ge at 2.39 to 2.42 Å (P–Se–Ge 94 to 100°) and 3 Cs at 3.70 to 4.29 Å. Se6, Se9 and Se10 have 1 P at 2.14 to 2.16 Å and 3 Cs at 3.57 to 4.00 Å. Se7 has 1 P at 2.15 Å and 4 Cs (3 at 3.61 to 3.81 and 1 at 4.34 Å). Se11 has 1 P at 2.35 Å, 1 Ge at 2.41 Å (P–Se–Ge 101°) and 3 Cs (1 at 3.83, 1 at 3.91 and 1 at 4.40 Å). The shortest Cs–P distance is 4.01 Å.", "Formation energy: −0.673 eV per atom, from bcc Cs (space group Im-3m), Ge (space group Fd-3m), black P (space group Cmce; measured enthalpies usually start from red P or else from white P, which lies higher) and trigonal Se (space group P3_121).", "Magnetism: no moments survive from a start with parallel spins.", "Band gap (LAK): 1.73 eV, direct, at Γ."]}, "run_times": {"this_calculation": ["The learned potential PET-MAD, first guess at the structure, which DFT may not use (84 atoms): 18 s on 4 vCPUs (Intel Xeon).", "VASP, LAK single point, 2 runs (84 atoms): 57 min (8 k-points) and 60 min (4 k-points, spin-polarised, light settings) on 16 vCPUs (AMD EPYC).", "The learned potential PET-OMat, finite-difference Hessian to precondition DFT's relaxation (84 atoms): 22 s on 4 vCPUs (Intel Xeon).", "VASP, LAK relaxation (84 atoms, 4 k-points, 12 steps): 4.1 h on 32 vCPUs (Intel Xeon).", "VASP, LAK single point with band energies (84 atoms, 6 k-points, bands at 69 k-points): 5.1 h on 16 vCPUs (AMD EPYC).", "Together these used 245 vCPU-hours."]}}